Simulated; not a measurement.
{"formula": "CrB4", "space_group": "Pnnm", "property": "optical response and colour of a metal", "method": {"name": "r²SCAN", "program": "dft", "known_error": "In our tests on 21 metals, its reflectance near 633 nm missed the measured one by 4 percentage points in the median, but by 19 to 28 in copper, TiN and AuAl₂, and in an earlier test by 38 in VN."}, "notes": ["The spectrum is that of independent particles, without local fields or spin–orbit coupling. The free electrons' damping isn't calculated, but taken as 0.1 eV. The transitions between bands are smeared by 0.1 eV, and their lifetimes, which would smooth peaks and dips, are left out.", "A reflectance is a flat surface's at normal incidence, and the colour is that of its mirror reflection in daylight. They and ε are means over polarisations. The film is free-standing and has that mean ε, and the sunlight is AM1.5G. The sphere is far smaller than the wavelength, and a value for a range is a mean over photon energy. The dip is the lowest clear local minimum from 390 to 750 nm, and its place is only rough.", "The lowest plasmon is taken as the first energy at which ε₁ rises through zero with an ε₂ under 2, or under 5 if that zero is sharp."], "values": {"unscreened_plasma_energy_of_free_electrons_eV": 2.2, "least_unscreened_plasma_energy_over_polarisations_eV": 1.28, "polarisation_of_plasmon_and_onset": "along a", "lowest_plasmon_eV": null, "interband_onset_eV": null, "reflectance_percent": {"450 nm": 49, "550 nm": 43, "633 nm": 46, "650 nm": 46}, "permittivity_at_633_nm": {"ε1": 12, "ε2": 17}, "dip_in_reflectance": {"wavelength_nm": 540, "reflectance_percent": 43}, "interband_ε2": {"0.5 eV": 46, "0.75 eV": 23, "1 eV": 15, "1.25 eV": 13, "1.5 eV": 16, "2 eV": 17, "3 eV": 22, "5 eV": 13}, "colour_CIELAB": {"L*": 72, "a*": 3, "b*": -5, "C*": 6}, "sunlight_absorbed_by_an_opaque_piece_percent": 53, "daylight_through_a_10_nm_film_percent": 26, "width_of_hyperbolic_range_eV": 0.0, "absorption_of_a_small_sphere_in_water_um2_per_um3": {"400 to 700 nm": 8.6, "700 to 1350 nm": 4.0}, "mean_interband_ε2_from_800_to_2500_nm": 20}, "structure": {"cell": {"a": 4.705, "b": 5.445, "c": 2.846}, "sites": [["Cr", "2a", 0, 0, 0], ["B", "4g", 0.1633, 0.3683, 0], ["B", "4g", 0.2256, 0.6804, 0]], "relaxed_in": "r²SCAN", "starting_structure": "a calculated one from the Materials Project"}, "ground_state": {"method": "r²SCAN", "program": "dft", "energy_above_hull_meV_per_atom": 0, "magnetic_order": "none"}, "notes_on_the_results": {"notes": ["The free electrons' plasma energy is 2.20 eV (2.8 along a, 2.3 along b and 1.3 along c). The plasmon is given for light polarised along a, where the crystal conducts best. That polarisation's ε₁ first rises through zero at 0.31 eV, but with an ε₂ of 72 that is too damped to count as a plasmon. That polarisation has no plasmon up to 24 eV.", "Up to 8 eV, the mean ε₂ of the transitions between bands has local peaks of 49 at 0.4 eV, 19 at 1.7 eV, 23 at 2.9 eV and 14 at 4.4 eV. For light polarised along a, the ε₂ of the transitions between bands is already over 1 at 0.3 eV, the lowest energy that is looked at, so no onset is given.", "At 633 nm, by axis, ε is 8.1 + 12i along a, 11 + 24i along b and 18 + 16i along c. Depending on the polarisation, it reflects 39% along a, 52% along b and 46% along c, a contrast of 13 points.", "The absorption of a small sphere of it in water has no strong, clear peak between 0.5 and 5 eV, but rises to 32 μm² per μm³ by 5 eV. The sphere's plasmon needs ε₁ near −3.5 and a small ε₂.", "From 4.99 eV to 6.65 eV, ε₁ is negative for one polarisation and positive for another, and that is the widest of several such stretches. But to count as hyperbolic it has to be larger in size than ε₂ in both, and no such range is 0.05 eV wide. Within that stretch it comes nearest at 5.92 eV, where ε is −0.74 + 10i along a, −4.1 + 8.2i along b and 3.0 + 8.6i along c."]}, "run_times": {"this_property": ["r²SCAN single point with independent-particle optics (10 atoms, 792 k-points, 39 empty bands): 9.1 min on 4 vCPUs (AMD EPYC)."]}}